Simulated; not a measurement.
{"fragment": "RhCl3", "formula": "RhCl3", "face": "Rh(100)", "about": "Part of a network of reactions for the thermal atomic layer deposition of Rh on itself. The slab was cut from the crystal at rev-vdW-DF2's lattice (a = 3.811 Å), and is 7.6 Å thick, with its lowest 60% of atoms held. In rev-vdW-DF2 its surface energy is 14% above that of the lowest face that was tried, (111). In rev-vdW-DF2's tests of this slab with Cl, CO and an adatom, a finer k-mesh than the energies' moved an energy of adsorption by up to 0.01 eV (0.6%), a wider cell (where the site was the same) by 0.007 eV (0.4%), and more held layers by 0.02 eV (1.1%), where the percentages are of those energies' mean size.", "method": "Plane-wave PAW DFT. rev-vdW-DF2 made the structures and vibrations, from starts that learned potentials proposed, and r²SCAN+rVV10, optB88-vdW and RPBE are single points on those structures. optB88-vdW is close kin to rev-vdW-DF2, so their agreement shows little, and RPBE has no dispersion, so it binds large fragments too weakly. A star marks what is adsorbed. Each fragment is alone in its cell on a clean face, where a film that grows is crowded and rough. Energies are electronic, with no zero-point energy unless they say so. The slab is Rh80, with its lowest 48 atoms held, in a cell of 1.16 nm² by 25 Å, with a dipole correction. Its k-mesh is 2×2 shifted for structures and 3×3 for energies, which are extrapolated from a Gaussian smearing of 0.2 eV. Each energy had a search for lower electronic states. rev-vdW-DF2's also tested for a magnet, and the other methods have spin only where it found one. Free molecules and solids were relaxed in rev-vdW-DF2 too, in cells and meshes of their own, and each method has one cutoff for them and the slab. Atoms count as bonded within 1.22 times the sum of their covalent radii plus 0.1 Å, and hollows of different stacking aren't told apart. Wavenumbers are with the slab held still, so by the reduced mass the stretch of a bond to one of its atoms is too low, by up to about half where that atom is much the lighter.", "search": "The learned potential PET-MAD relaxed 112 starts, which were made by bringing the free molecule down onto the face, and as that could put its centre on the slab, 48 more that were docked. It then tried 64 changes to the lowest. Another learned potential relaxed 144 more starts. DFT relaxed 6 of the proposed structures.", "known_errors": ["Against 9 binding energies of H, O and small molecules on Ru, Rh and Ir, derived from measurements, the mean absolute error was 0.33 eV (29% of the mean size) in rev-vdW-DF2, 0.49 (43%) in r²SCAN+rVV10, 0.33 (29%) in optB88-vdW and 0.29 (25%) in RPBE. In rev-vdW-DF2, all of them were too strong. RPBE's error is mostly that of NH₃ and two alkanes, which it binds too weakly or not at all. In rev-vdW-DF2, 7 differences between them of over 0.2 eV (0.61 on average) were 25% off, and 100% had the right sign. So rev-vdW-DF2 missed our pass mark (0.2 eV and 25%, with differences under 50% off and 85% right in sign). Trends between faces are barely tested. No measured case had a halogen, a precursor or a large ligand, or was on Mo or a compound.", "In all 26 whole reactions that were checked against tabulated enthalpies (of metal halides, carbonyls and RuO₄), all four methods put the way from the gaseous precursor to the film too far uphill, by a mean 1.6 to 1.9 eV a molecule (47% to 57% of the mean size). Their spread doesn't show this error, and how it's shared among the steps is unknown.", "A random 75 early fragments were searched again, about three times as hard and from another seed. In rev-vdW-DF2 that found a state over 0.1 eV lower (3% of a mean formation energy) in 6 of them, by at most 0.8 eV. The larger ones among them had had about 50 to 65 starts on PET-MAD, where later ones have 112."], "first_starts_that_became_something_else_on_PET-MAD": {"RhCl2* + Cl*": 58, "RhCl* + 2 Cl*": 34, "Rh* + 3 Cl*": 10}, "adsorption_energy_eV": {"reaction": "RhCl3(g) → RhCl3*", "unpaired_electrons_in_the_gas": 2, "rev-vdW-DF2": -5.17, "r²SCAN+rVV10": -5.62, "optB88-vdW": -5.13, "RPBE": -3.51, "range": "2.11 eV, 43% of their mean size (0.49 eV without RPBE)", "signs": "agree"}, "formation_energy_eV": {"reaction": "Rh(solid) + 3 HCl(g) → RhCl3* + 1.5 H2(g)", "rev-vdW-DF2": -2.52, "r²SCAN+rVV10": -3.01, "optB88-vdW": -2.68, "RPBE": -1.29, "range": "1.72 eV, 72% of their mean size (0.49 eV without RPBE)", "signs": "agree"}, "desorption": {"about": "Whole, by detailed balance with an ideal gas, assuming that every collision sticks with no barrier, on 15 sites a nm². It may react sooner. The adsorbate's atoms vibrate harmonically on a rigid slab, with imaginary modes and those under 50 cm⁻¹ raised to that, which understates the entropy of what is loosely bound.", "°C": [200, 300, 400], "rev-vdW-DF2_zero_point_change_on_adsorbing_eV": 0.04, "free_energy_of_adsorption_at_10_Pa_eV": {"rev-vdW-DF2": [-3.69, -3.39, -3.1], "r²SCAN+rVV10": [-4.13, -3.84, -3.54], "optB88-vdW": [-3.64, -3.35, -3.05], "RPBE": [-2.03, -1.73, -1.44]}, "log10_rate_constant_per_s": {"rev-vdW-DF2": [-35.6, -26.1, -19.6], "r²SCAN+rVV10": [-40.3, -30.0, -22.9], "optB88-vdW": [-35.0, -25.7, -19.2], "RPBE": [-17.9, -11.5, -7.1], "range": [22.4, 18.5, 15.8], "range_without_RPBE": [5.3, 4.3, 3.7]}}, "in_rev-vdW-DF2": {"bonded": "Rh to 2 Rh; Cl to 2 Rh (×2)", "bonds_to_the_slab_Å": {"Rh1–Rh(s)": [2.46, 2.46], "Cl2–Rh(s)": [2.42, 2.42], "Cl3–Rh(s)": [2.42, 2.42]}, "own_bonds_Å": {"Rh1–Cl2": 2.35, "Rh1–Cl3": 2.36, "Rh1–Cl4": 2.27}, "bader_charge_e": -0.62, "bader_charges_e": {"Rh1": 0.47, "Cl2": -0.34, "Cl3": -0.34, "Cl4": -0.41}, "work_function_eV": {"clean": 5.37, "with_it": 6.01}, "d_band_centre_of_the_bonded_atoms_when_clean_eV": -1.7, "largest_move_of_a_slab_atom_Å": 0.12, "wavenumbers_cm-1": "31 57 93 118 142 148 165 217 221 251 256 348", "poses_and_their_eV_above_it_on_the_structures_mesh": [["Rh to 2 Rh; Cl to 2 Rh (×2)", 0.0], ["Rh to 2 Rh; Cl to 1 Rh (×2); Cl to 2 Rh", 0.28]], "structure_Å": "Rh1 0.00 0.00 2.05; Cl2 0.00 -2.35 1.98; Cl3 0.00 2.36 1.98; Cl4 -0.01 0.00 4.32; Rh(s) -1.45 0.00 0.06; Rh(s) 1.45 0.00 0.06; Rh(s) -1.41 -2.72 0.06; Rh(s) 1.41 -2.72 0.06; Rh(s) -1.41 2.72 0.06; Rh(s) 1.41 2.72 0.06"}, "doubts": ["Some of these results are doubtful; see the notes after them."], "notes_on_the_results": {"doubts": ["It has a pose 0.39 eV lower in rev-vdW-DF2 that counts as broken, though its Rh–Cl distance is only 2.98 Å, so its energy depends on where a bond is taken to end.", "In DFT 3 of its 6 starts didn't stay whole, and the lowest of those became RhCl* + 2 Cl*, so this minimum may be a high and short-lived one, whose energy is no guide to how strongly the face binds it."]}, "run_times": ["a search for a fragment's poses with the learned potential PET-MAD (84 atoms): 1,123 s on 16 vCPUs (Intel Xeon).", "relaxations with a learned potential, and not DFT (84 atoms): 23 s on one shared H100.", "rev-vdW-DF2 relaxation of a slab, 7 runs (80 to 84 atoms): 67 to 476 s each on 16 vCPUs (AMD EPYC, Intel Xeon).", "rev-vdW-DF2 single point on a slab, with a search for lower electronic states, 3 runs (80 to 84 atoms): 36 to 514 s each on 16 vCPUs (AMD EPYC, Intel Xeon).", "r²SCAN+rVV10 single point on a slab, with a search for lower electronic states, 2 runs (80 to 84 atoms): 157 to 200 s each on 16 vCPUs (AMD EPYC).", "optB88-vdW single point on a slab, with a search for lower electronic states, 2 runs (80 to 84 atoms): 122 to 129 s each on 16 vCPUs (Intel Xeon).", "RPBE single point on a slab, with a search for lower electronic states, 2 runs (80 to 84 atoms): 53 to 153 s each on 16 vCPUs (AMD EPYC, Intel Xeon).", "rev-vdW-DF2 force constants of an adsorbate by finite differences in the DFT code (84 atoms): 911 s on 16 vCPUs (Intel Xeon)."]}